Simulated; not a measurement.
{"film": "amorphous In–Ga–Zn oxide (In:Ga:Zn = 10:1:1)", "defect": "an oxygen vacancy", "method": "Plane-wave PAW DFT in VASP 6.6.1, with the potentials In_d, Ga_d_GW, Zn, O and H, at 450 eV, in a periodic amorphous cell of about 72 metal atoms, made self-consistent at the one k-point (¼, ¼, ¼). Each run begins with a rough one in PBEsol, which in a charged cell gives a BRMIX warning, as it starts from neutral atoms. Every run is a single point at a structure that r²SCAN relaxed in our DFT code, in a cell that a learned potential had quenched. A defect's structure is a minimum from a search about one site. It needn't be the lowest there, nor its charge the stable one. The cell has one defect for about 100 O, and a uniform background cancels any charge. Its O are matched to the perfect film's by the least movement, which also names any vacant site, and a distance from the defect is from the nearest of that site and its H. The O K edge is the absorption of X-rays by one O's 1s electron, in the dipole approximation, as the mean of three polarisations. The cell is made self-consistent, without spin, with a whole 1s electron or half of one taken from that O and from the cell, in the meta-GGA r²SCAN or LAK. With that density held, the empty levels are found at four special k-points. A line's energy is its level, plus the cost in total energy of the whole hole in the same functional, plus one constant for each method, which puts crystalline ZnO's highest peak at 537.6 eV, the median of seven published spectra, which span 1.1 eV. Lines are Gaussians, 1 eV wide at half height, and there are no vibrations or excitations of a second electron. Everything is for 528 to 548 eV. The edge is where the cross-section first reaches 0.25 Mb, the mean energy is weighted by it, and a peak is a maximum that stands out by 3% of the highest. An initial-state shift is the depth of r²SCAN's 1s level with no hole, less the mean in the perfect cell. For that, the levels of the half of the atoms that lie furthest from the defect are aligned with the perfect cell's. The O is the hydroxyl's, or at a vacancy the one within 4 Å whose level the vacancy changes most, up or down. It's compared with the O at the same site of the perfect film. A film's spectrum would be the mean over all its O. In, Ga and Zn count as bonded to O within 2.65, 2.35 and 2.5 Å, and to H within 2.45, 2.2 and 2.25, and H to O within 1.3.", "film's_making": "The film is modelled by 7 cubic, periodic and stoichiometric cells of 177 atoms, with no surface and no hydrogen of their own. A learned potential cooled each from a melt, at 30 K/ps from 1,900 to 700 K, at no pressure. Most compositions were cooled more slowly, but those like this one then tend to crystallise. 1 more of this film's cells was dropped for beginning to crystallise. r²SCAN relaxed the cells to zero pressure, though a cube keeps a shear stress of about 1 GPa, and aged them: it put a vacancy (neutral, and +2) or a proton at each O, or a hydride beside each metal atom, relaxed, undid that and relaxed again, and kept any form that was over 0.04 eV lower with no O–O or metal–metal bond. A wider search can still find lower ones. A sputtered or ALD film isn't made so, and its structure may differ.", "known_errors": "At three sites in r²SCAN with a whole hole, a 3×3×3 mesh in place of the four k-points changed the cross-section by 1% on average, and moved the edge and peaks by at most 0.1 eV, though a faint peak can come or go. No larger cell was tried, and no second code has repeated a spectrum.", "lab_check": "Six measured peaks of crystalline β-Ga₂O₃, In₂O₃ and Mg(OH)₂ were compared with our nearest ones. On the scale that we had fixed beforehand, from the highest peaks of ZnO and MgO, r²SCAN's with a whole hole were 1.0 eV off on average, or 30% of the peaks' spacing, which misses our bar of 15%. That matched different peaks of MgO, so after seeing the spectra we set the scale here on ZnO alone. On it the miss is 0.5 eV (15%) with a whole hole in either functional, which is no fresh test. Half a hole does as well on the oxides, but gives no separate first peak in the hydroxide. The heights weren't checked, and we found no measured spectrum of a film like these or of a defect.", "series": "O K edges: oxygen vacancies in amorphous In–Ga–Zn oxide (In:Ga:Zn = 10:1:1)", "cell": {"name": "cell 1, site 141", "atoms_with_no_defect": "In60 Ga6 Zn6 O105", "side_Å": 13.34, "film's_density_g/cm³": 6.57}, "charge": "0", "metals_about_the_vacant_site_in_the_perfect_film": "In4", "atoms_within_4_Å_of_the_defect_or_described_below,_by_their_numbers_in_this_cell,_xyz_in_Å": "the vacant site: 0.00 0.00 0.00; In 12: -0.05 -1.49 -1.21; In 39: 1.37 1.16 -1.05; In 30: -1.76 1.02 1.07; In 24: 0.99 -1.00 1.81; O 119: -0.59 0.21 2.65; O 73: 1.48 -2.29 0.09; O 140: -0.28 2.22 -1.91; O 166: -2.79 0.97 -0.80; O 80: -0.80 2.91 0.82; O 101: -1.81 -0.91 -2.55; O 100: -2.88 -0.88 1.26; O 97: 2.94 -0.40 1.42; O 116: -1.60 -2.86 -0.62; In 33: -3.05 -1.26 -0.84; O 126: 2.33 2.48 0.29; O 144: 3.07 0.03 -1.60; O 132: -0.30 -2.65 2.30; In 38: -1.89 1.22 -2.88; O 134: 0.79 -2.46 -2.78; In 20: 3.48 -1.55 -0.38", "about_this_form": ["In r²SCAN this form's highest filled level lies 0.3 to 0.7 eV under the conduction edge. "], "O": "atom 119", "is": "the most changed O within 4 Å", "neighbours_(and_how_many_O_each_metal_has)": "In at 2.13 Å (5 O), In at 2.16 Å (5 O), In at 2.28 Å (6 O), In at 2.42 Å (5 O)", "from_the_defect_Å": 2.72, "in_the_perfect_film": "In at 2.17 Å (6 O), In at 2.23 Å (6 O), In at 2.23 Å (6 O), In at 2.28 Å (5 O)", "moved_from_there_Å": 0.17, "initial-state_shift_in_r²SCAN_eV": 0.43, "of_which_the_change_from_the_perfect_film_eV": 0.43, "absorption_in_the_perfect_film": {"cross-section_in_Mb_at_every_0.5_eV_from_528_eV": {"r²SCAN, whole hole": "0.00 0.00 0.00 0.00 0.01 0.04 0.14 0.32 0.48 0.67 0.90 1.12 1.07 0.77 0.53 0.47 0.48 0.51 0.58 0.73 0.93 0.96 0.89 0.81 0.67 0.51 0.41 0.36 0.33 0.32 0.32 0.30 0.28 0.27 0.27 0.28 0.27 0.24 0.22 0.22 0.24", "r²SCAN, half a hole": "0.00 0.00 0.00 0.01 0.04 0.12 0.24 0.36 0.49 0.64 0.88 1.18 1.21 0.90 0.65 0.55 0.53 0.57 0.66 0.86 1.06 1.12 1.13 1.08 0.91 0.70 0.57 0.48 0.44 0.43 0.39 0.35 0.34 0.33 0.33 0.32 0.29 0.26 0.25 0.26 0.26", "LAK, whole hole": "0.00 0.00 0.00 0.00 0.01 0.05 0.17 0.32 0.46 0.64 0.86 1.09 1.07 0.78 0.54 0.49 0.48 0.50 0.55 0.68 0.87 0.92 0.85 0.77 0.64 0.50 0.40 0.36 0.34 0.33 0.33 0.30 0.28 0.27 0.27 0.27 0.26 0.24 0.21 0.22 0.23"}, "peaks_in_eV_(and_Mb)": {"r²SCAN, whole hole": "533.7 (1.15), 538.3 (0.97)", "r²SCAN, half a hole": "533.8 (1.25), 538.9 (1.13)", "LAK, whole hole": "533.7 (1.13), 538.4 (0.92)"}, "edge_eV": {"r²SCAN, whole hole": 531.31, "r²SCAN, half a hole": 531.03, "LAK, whole hole": 531.26}, "mean_energy_eV": {"r²SCAN, whole hole": 537.92, "r²SCAN, half a hole": 538.08, "LAK, whole hole": 537.92}}, "absorption_with_the_defect": {"cross-section_in_Mb_at_every_0.5_eV_from_528_eV": {"r²SCAN, whole hole": "0.00 0.00 0.00 0.00 0.01 0.07 0.28 0.66 0.86 0.85 0.83 0.73 0.59 0.50 0.50 0.55 0.57 0.56 0.57 0.66 0.78 0.83 0.81 0.74 0.66 0.54 0.42 0.34 0.32 0.32 0.33 0.31 0.29 0.30 0.32 0.33 0.34 0.32 0.30 0.28 0.27", "r²SCAN, half a hole": "0.00 0.00 0.00 0.01 0.05 0.16 0.48 0.86 0.95 0.91 0.90 0.78 0.67 0.62 0.62 0.64 0.62 0.61 0.68 0.80 0.91 0.98 0.97 0.93 0.84 0.68 0.54 0.45 0.43 0.42 0.39 0.35 0.35 0.36 0.38 0.39 0.38 0.35 0.33 0.31 0.29", "LAK, whole hole": "0.00 0.00 0.00 0.00 0.02 0.08 0.32 0.67 0.79 0.79 0.80 0.71 0.58 0.50 0.50 0.56 0.57 0.56 0.56 0.63 0.74 0.78 0.75 0.69 0.63 0.52 0.41 0.34 0.32 0.33 0.34 0.32 0.30 0.31 0.32 0.33 0.33 0.31 0.29 0.27 0.26"}, "peaks_in_eV_(and_Mb)": {"r²SCAN, whole hole": "532.1 (0.86), 538.6 (0.83), 545.9 (0.34)", "r²SCAN, half a hole": "531.9 (0.96), 535.4 (0.64), 538.6 (0.99), 545.5 (0.39)", "LAK, whole hole": "532.9 (0.81), 538.5 (0.78), 545.8 (0.34)"}, "edge_eV": {"r²SCAN, whole hole": 530.96, "r²SCAN, half a hole": 530.68, "LAK, whole hole": 530.89}, "mean_energy_eV": {"r²SCAN, whole hole": 538.02, "r²SCAN, half a hole": 537.97, "LAK, whole hole": 538.02}}, "change_from_the_perfect_film_eV": {"edge": {"r²SCAN, whole hole": -0.35, "r²SCAN, half a hole": -0.36, "LAK, whole hole": -0.37}, "mean energy": {"r²SCAN, whole hole": 0.1, "r²SCAN, half a hole": -0.11, "LAK, whole hole": 0.1}}, "run_times": ["r²SCAN ground state, with core levels and field gradients, in VASP, 2 runs (176 to 177 atoms): 656 to 693 s each on 16 vCPUs (AMD EPYC, Intel Xeon).", "r²SCAN single point with a core hole, and its absorption at that density, in VASP, 2 runs (176 to 177 atoms): 2,095 to 3,191 s each on 16 vCPUs (AMD EPYC, Intel Xeon).", "r²SCAN single point with half a core hole, and its absorption at that density, in VASP, 2 runs (176 to 177 atoms): 2,076 to 3,130 s each on 16 vCPUs (AMD EPYC, Intel Xeon).", "LAK single point with a core hole, and its absorption at that density, in VASP, 2 runs (176 to 177 atoms): 2,191 to 3,157 s each on 16 vCPUs (Intel Xeon).", "LAK ground state, with core levels and field gradients, in VASP, 2 runs (176 to 177 atoms): 907 to 919 s each on 16 vCPUs (AMD EPYC, Intel Xeon)."]}